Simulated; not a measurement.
{"formula": "CdZn3O4", "space_group": "P3m1", "property": "Pockels effect", "method": {"name": "r²SCAN perturbation theory for χ⁽²⁾, the Raman tensors, the Born charges and the vibrations at Γ, in a clamped cell at 0 K and at low optical frequency", "program": "The DFT code, with our own scripts for combining those by Veithen, Gonze and Ghosez's formula", "known_error": "The error of these figures isn't known, since our tests against measurement counted no such run."}, "notes": ["r²SCAN can make the gap of an oxide of Zn far too narrow and the electrons' response too large, as in our tests it made ZnO's d₃₃ three times what Zu et al. (arXiv:2304.14532) measured.", "The remaining notes are on the crystal's structure and ground state.", "The gap of an oxide of Zn, Cd, In or tetravalent Sn in r²SCAN is often half the real one."], "caution": "Some of these results are doubtful; see the notes after them.", "structure": {"cell": {"a": 3.299, "c": 10.877}, "sites": [["Cd", "1a", 0, 0, 0], ["Zn", "1a", 0, 0, 0.4951], ["Zn", "1b", "1/3", "2/3", 0.2587], ["Zn", "1b", "1/3", "2/3", 0.7311], ["O", "1a", 0, 0, 0.2029], ["O", "1a", 0, 0, 0.6755], ["O", "1b", "1/3", "2/3", 0.4393], ["O", "1b", "1/3", "2/3", 0.9098]], "relaxed_in": "r²SCAN", "starting_structure": "a calculated one from the Materials Project"}, "values": {"largest_r_pm_per_V": null, "largest_n3r_pm_per_V": null, "largest_n3r_over_the_permittivity_along_the_field_pm_per_V": null}, "ground_state": {"method": "r²SCAN", "program": "dft", "energy_above_hull_meV_per_atom": 56, "magnetic_order": "none"}, "notes_on_the_results": {"notes": ["This run failed a check, so its figures are only in these notes, as calculated, and aren't given as values. In r²SCAN the least direct gap is only 0.59 eV, under our limit of 0.7 eV, below which a response of third order depends strongly on the gap, and may not be converged.", "The electrons' response keeps r²SCAN's own gap, which is about 0.6 eV on its k-mesh, though a mesh can miss the band edges. The cell is clamped, as above its acoustic resonances, so the part that a piezoelectric strain adds is left out.", "r in pm/V, with its electrons' and its ions' parts in brackets, and x along a and z along c: r₅₁ = −5.16 (−6.13, +0.98), r₁₃ = −4.87 (−6.45, +1.58), r₃₃ = +4.48 (+3.88, +0.61), r₂₂ = +2.42 (+2.73, −0.31), and symmetry gives the rest.", "The largest coefficient for any polarisation of the light and direction of the field is 6.77 pm/V, for light polarised at θ = 61° from z and φ = 30° from x, and a field at θ = 67° from z and φ = 30° from x. The clamped permittivity along that field is 10.4.", "Of that coefficient, taken as positive, the electrons give +8.28 pm/V and the ions −1.51. The ions' largest parts come from the vibrations at 360 cm⁻¹ (−0.69 pm/V, with its kinetic energy 81% on O and 19% on Zn), 385 cm⁻¹ (−0.68 pm/V, with 82% on O and 14% on Zn) and 44 cm⁻¹ (−0.32 pm/V, with 50% on Cd, 36% on Zn and 14% on O).", "The electrons' refractive index n at low frequency is 2.276 for light polarised across c and 2.334 along it. A field E changes the refractive index n by −n³rE/2.", "The product n³r reaches 81.4 pm/V, for about the same light and field as r.", "The ratio of n³r to the clamped permittivity along the field reaches 7.85 pm/V, for about the same light and field as r.", "The remaining notes are on the crystal's structure and ground state.", "Another structure of this formula, one from Alexandria in space group Pmn2_1, lies 31 meV per atom below the crystal."]}, "run_times": {"this_property": ["r²SCAN DFPT Raman tensors and χ⁽²⁾ with their ground state (8 atoms, 147 k-points, 3,703-point k-mesh for the density and further k-points of its own for the field's response): 17 min on 16 vCPUs (AMD EPYC).", "r²SCAN DFPT Γ-point phonons, permittivity and Born charges with their ground state (8 atoms, 484 k-points, 2,800-point k-mesh for the density and further k-points of its own for the field's response): 2.8 min on 16 vCPUs (AMD EPYC).", "Together these used 5.3 vCPU-hours."]}}